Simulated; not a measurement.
{"molecule": "CF3C≡CH", "what": "The cross section and rate for the ionisation of 3,3,3-trifluoropropyne by electrons, with its polarisability, in the gas", "formula": "C3HF3", "smiles": "C#CC(F)(F)F", "about": "Each species is calculated as one molecule in vacuum, in its lowest form found. Molecules are chosen to fill series, and some have never been made.", "series": ["The ions of the acetylenes HC≡CX, in the gas"], "method": {"structure": "The lowest form found of the neutral, a singlet, from starts that the learned potential OrbMol-v2 proposed. It was relaxed in ωB97X-D3(BJ), in PySCF.", "cross_section": "The binary-encounter-Bethe (BEB) model of Kim and Rudd (Phys. Rev. A 50, 3954), a formula with no fitted constant, on the binding and kinetic energies of Hartree–Fock orbitals from PySCF 2.15.1. Those are in def2-TZVP. The level with the largest share (99%) of the orbital that ωB97X-D3(BJ)'s ion lacks is moved to ωB97M-V's vertical ionisation energy, as is any that lies above that, and the others keep Hartree–Fock's energies, which are often too deep. The rates depend strongly on those levels, so they're rougher than the peak. It's the total over all the ions that a collision gives, but leaves out excitation followed by autoionisation. Orbitals of like energies are listed together.", "on_G₀W₀'s_levels": "The same sum, on ωB97X-D3(BJ)'s orbitals in that basis, with their binding energies from PySCF's G₀W₀ (density-fitted, by analytic continuation), and with no level moved. Each estimates a band of the photoelectron spectrum, without spin–orbit coupling, though beyond about 20 eV a real band often breaks up into satellites. Levels that DFT puts deeper than 40 eV only keep DFT's energies, and are marked so. A level's make-up is Löwdin's, in the free atoms' orbitals.", "dipole_and_polarisability": "ωB97M-V without its VV10 term, in PySCF, with all electrons in x2c-TZVPPall and diffuse functions. The polarisability is the electronic part alone, from the dipole in small static fields."}, "checks_against_measurements": ["On 13 measured peak cross sections of main-group molecules (etchants, CO2 and halides of Si, Ga, Ge and Sn), BEB on Hartree–Fock's levels is off by a mean of 1.54 Å² (20.6%), and it misses the limits that were set beforehand (20% in values, 50% in their differences, and 85% of those with the right sign). Its mean signed error is -9.8%, and its largest is 3.71 Å². Its differences between related molecules are 38% off, and 10 of the 11 that are clearly not zero have the right sign. On those 13, BEB on G₀W₀'s levels is off by 22.7%, and misses the limits too. On 7 more (alcohols, oxides of nitrogen and C2H2), which are too few to judge, the two are off by 12.5% and 20.6%, or 16.1% and 19.5% with a rough value for SiMe4.", "The rates, and the cross sections away from the peak, aren't checked.", "On 240 measured photoelectron bands up to 20 eV, of 50 small closed-shell molecules with no metal (matched in order), G₀W₀ is off by a mean of 0.24 eV (1.6%) and at most 1.0 eV, which passes the limit of 3% that was set beforehand. On 58 measured first bands of closed shells, many with heavy atoms, G₀W₀ is off by a mean of 0.15 eV (1.3%) and at most 0.5 eV, which passes the limit of 3% that was set beforehand. Radicals' aren't checked.", "On 16 measured polarisabilities (of hydrides, halides, three metallocenes and OsO4), ωB97M-V is off by a mean of 0.31 Å³ (3.6%), which passes the limit of 6% that was set beforehand, as do its trends. Its mean signed error is -2.2%, and its largest is 0.93 Å³. Its differences between related molecules are 11% off, and 23 of the 23 that are clearly not zero have the right sign."], "vertical_ionisation_energy_eV": {"ωB97M-V": 11.98, "PBE0-D3(BJ)": 11.93, "r²SCAN-D4": 11.78, "B2GP-PLYP-D3(BJ)": 12.14, "CCSD(T)": 12.25}, "Hartree–Fock_orbitals_[binding_eV,kinetic_eV,electrons]": [[12.3, 32.0, 4, "moved to the ionisation energy"], [17.4, 77.0, 2], [18.0, 94.7, 2], [18.4, 91.1, 4], [19.6, 84.7, 4], [20.5, 38.4, 2], [22.8, 75.3, 4], [23.8, 61.3, 2], [27.1, 67.9, 2], [29.9, 53.0, 2], [44.8, 105.1, 4], [47.4, 91.0, 2], [306.9, 435.8, 4], [314.1, 436.5, 2], [717.0, 1013.4, 6]], "BEB_cross_section_Å²": {"12 eV": 0.00348, "15 eV": 0.525, "20 eV": 1.42, "30 eV": 3.66, "50 eV": 6.24, "70 eV": 7.25, "100 eV": 7.63, "200 eV": 6.79, "500 eV": 4.38, "1000 eV": 2.77}, "its_peak": {"eV": 103, "Å²": 7.63}, "BEB_rate_coefficient_for_Maxwellian_electrons_m³_per_s": {"kT = 2 eV": {"value": 6.6e-17, "with_the_methods'_highest_and_lowest_ionisation_energies": [5.6e-17, 7.4e-17]}, "kT = 3 eV": {"value": 6.9e-16, "with_the_methods'_highest_and_lowest_ionisation_energies": [6.1e-16, 7.5e-16]}, "kT = 5 eV": {"value": 5.6e-15, "with_the_methods'_highest_and_lowest_ionisation_energies": [5.2e-15, 5.9e-15]}, "kT = 10 eV": {"value": 3.6e-14, "with_the_methods'_highest_and_lowest_ionisation_energies": [3.5e-14, 3.7e-14]}}, "on_G₀W₀'s_levels": {"G₀W₀_levels_[binding_eV,kinetic_eV,electrons,make-up]": [[12.2, 35.6, 4, "90% C 2p"], [15.4, 81.8, 2, "75% F 2p"], [15.5, 96.7, 2, "100% F 2p"], [16.2, 90.6, 4, "96% F 2p"], [17.2, 84.9, 4, "99% F 2p"], [18.9, 38.4, 2, "53% C 2p, 27% H 1s"], [20.7, 76.9, 4, "73% F 2p"], [21.4, 61.4, 2, "45% F 2p, 37% C 2p"], [24.2, 68.6, 2, "28% C 2s, 28% F 2p"], [26.1, 54.2, 2, "64% C 2s, 20% C 2p"], [38.6, 105.4, 4, "82% F 2s"], [41.2, 89.2, 2, "67% F 2s, 21% C 2s"], [280.7, 435.2, 4, "99% C 1s", "DFT's"], [287.4, 436.0, 2, "99% C 1s", "DFT's"], [675.0, 1012.8, 6, "100% F 1s", "DFT's"]], "BEB_cross_section_Å²": {"15 eV": 0.445, "20 eV": 1.67, "30 eV": 4.34, "50 eV": 7.19, "70 eV": 8.27, "100 eV": 8.65, "200 eV": 7.64, "500 eV": 4.91, "1000 eV": 3.09}, "its_peak": {"eV": 100, "Å²": 8.65}, "BEB_rate_coefficient_for_Maxwellian_electrons_m³_per_s": {"kT = 2 eV": 6.1e-17, "kT = 3 eV": 7.1e-16, "kT = 5 eV": 6.2e-15, "kT = 10 eV": 4.2e-14}, "agreement": "Its first level, at 12.17 eV, is 2% above ωB97M-V's vertical ionisation energy. Its peak is 13% above that on Hartree–Fock's levels, and its rate at kT = 3 eV is 3% above theirs."}, "in_ωB97M-V": {"dipole_moment_D": 2.34, "mean_polarisability_Å³": 5.64}, "atoms_in_ωB97X-D3(BJ)_Å": "C 0.000 0.000 0.000; C -1.168 0.248 -0.021; C -2.606 0.551 -0.048; F -3.108 0.634 1.192; F -3.288 -0.400 -0.703; F -2.842 1.720 -0.662; H 1.043 -0.221 0.018", "run_times": ["ωB97X-D3(BJ) relaxations of a neutral species, with its vibrations, and its single points in four functionals and with spin–orbit coupling, and its ions at that structure, its Hartree–Fock orbitals and its dipole in small fields, in PySCF (7 atoms): 301 s on 4 vCPUs (AMD EPYC).", "ωB97X-D3(BJ) single points of a neutral and its cation, with the neutral's Hartree–Fock orbitals and G0W0 levels, in PySCF (7 atoms): 30 s on 4 vCPUs (AMD EPYC)."]}